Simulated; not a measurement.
{"series": "V on Sc's site in different crystals", "what_changes": "the host, in order of its band gap", "about": "These values are gathered from the members' own records, and the series may have further members that aren't given here. A pair of members is compared in the methods that have both. The methods disagree on it if two put it in opposite orders, each by more than any stated margin, and it's otherwise too close to tell if one is within that margin. Signs are counted likewise. A percentage is null where the mean size is within the margin. Agreement between methods doesn't show that they're right.", "quantities": [{"quantity": "the donor level, at which it stops being positive, in eV below the conduction-band bottom", "methods_and_checks": ["Each member is one guest atom in a supercell at one k-point, corrected for the cell's size, and usually by a larger cell in r²SCAN, which in narrow gaps has four. With VASP its structures were searched for in PBEsol and relaxed in r²SCAN, with rVV10 where that is named. The hybrids HSE06 and DD-RSH-CAM, in our DFT code, start mainly from those and from each other's, and r²SCAN's levels are set against HSE06's band edges, so the three aren't independent. Spin–orbit coupling is left out. Where an element has several sites, members may be on different ones. A value that isn't settled is left out, and the members' own records have further doubts. On 104 measured levels r²SCAN was 14% of the gap off on average, which passed our mark. It missed on 3d metals on a site and in Ge. On 105 measured levels HSE06 was 13% of the gap off on average, which passed our mark. It missed on 3d metals on a site, on interstitials and in Ge. On 98 measured levels DD-RSH-CAM was 16% of the gap off on average, which passed our mark. It missed on 3d metals on a site, on interstitials, in Ge, on single acceptors, on interstitial hydrogen and on 3d metals. The tests of the method as it's run here weren't blind: the calculation, and our rules for which values count, were refined after results on those cases had been seen, though nothing was fitted to them. In earlier blind tests against measurement, all three passed our mark on hydrogen and missed it on single donors, and r²SCAN passed it on 3d metals and missed it on single acceptors. A level in the gap is never negative, so the tally of signs says nothing here."], "members": [{"member": "Sc2O3 (Ia-3)", "r²SCAN": 2.88, "HSE06": 3.11, "DD-RSH-CAM": 4.44}, {"member": "ScAl7N8 (Cm)", "r²SCAN": 2.47, "HSE06": 2.76, "DD-RSH-CAM": 3.38}], "agreement": {"margin": 0.05, "all methods": {"on_each_member's_sign": {"agree": 2, "disagree": 0}, "on_each_pair's_order": {"agree": 1, "disagree": 0}}, "HSE06 against r²SCAN": {"on_each_member's_sign": {"agree": 2, "disagree": 0}, "on_each_pair's_order": {"agree": 1, "disagree": 0}, "mean_difference": 0.26, "mean_absolute_difference_as_percent_of_the_mean_size": 9.7, "mean_absolute_difference_in_changes_between_members_as_percent_of_their_mean_size": 14.6}, "DD-RSH-CAM against r²SCAN": {"on_each_member's_sign": {"agree": 2, "disagree": 0}, "on_each_pair's_order": {"agree": 1, "disagree": 0}, "mean_difference": 1.24, "mean_absolute_difference_as_percent_of_the_mean_size": 46.2, "mean_absolute_difference_in_changes_between_members_as_percent_of_their_mean_size": 158.5}}}, {"quantity": "the acceptor level, at which it turns negative, in eV above the valence-band top", "methods_and_checks": ["Each member is one guest atom in a supercell at one k-point, corrected for the cell's size, and usually by a larger cell in r²SCAN, which in narrow gaps has four. With VASP its structures were searched for in PBEsol and relaxed in r²SCAN, with rVV10 where that is named. The hybrids HSE06 and DD-RSH-CAM, in our DFT code, start mainly from those and from each other's, and r²SCAN's levels are set against HSE06's band edges, so the three aren't independent. Spin–orbit coupling is left out. Where an element has several sites, members may be on different ones. A value that isn't settled is left out, and the members' own records have further doubts. On 104 measured levels r²SCAN was 14% of the gap off on average, which passed our mark. It missed on 3d metals on a site and in Ge. On 105 measured levels HSE06 was 13% of the gap off on average, which passed our mark. It missed on 3d metals on a site, on interstitials and in Ge. On 98 measured levels DD-RSH-CAM was 16% of the gap off on average, which passed our mark. It missed on 3d metals on a site, on interstitials, in Ge, on single acceptors, on interstitial hydrogen and on 3d metals. The tests of the method as it's run here weren't blind: the calculation, and our rules for which values count, were refined after results on those cases had been seen, though nothing was fitted to them. In earlier blind tests against measurement, all three passed our mark on hydrogen and missed it on single donors, and r²SCAN passed it on 3d metals and missed it on single acceptors. A level in the gap is never negative, so the tally of signs says nothing here."], "members": [{"member": "Sc2O3 (Ia-3)", "r²SCAN": 4.42, "HSE06": 4.49, "DD-RSH-CAM": 5.31}, {"member": "ScAl7N8 (Cm)", "r²SCAN": 5.02, "HSE06": 4.92, "DD-RSH-CAM": 5.44}], "agreement": {"margin": 0.05, "all methods": {"on_each_member's_sign": {"agree": 2, "disagree": 0}, "on_each_pair's_order": {"agree": 1, "disagree": 0}}, "HSE06 against r²SCAN": {"on_each_member's_sign": {"agree": 2, "disagree": 0}, "on_each_pair's_order": {"agree": 1, "disagree": 0}, "mean_difference": -0.015, "mean_absolute_difference_as_percent_of_the_mean_size": 1.8, "mean_absolute_difference_in_changes_between_members_as_percent_of_their_mean_size": 28.3}, "DD-RSH-CAM against r²SCAN": {"on_each_member's_sign": {"agree": 2, "disagree": 0}, "on_each_pair's_order": {"agree": 1, "disagree": 0}, "mean_difference": 0.655, "mean_absolute_difference_as_percent_of_the_mean_size": 13.9, "mean_absolute_difference_in_changes_between_members_as_percent_of_their_mean_size": 78.3}}}, {"quantity": "formation energy from the elements at 0 K, with the Fermi level in mid-gap, in eV", "methods_and_checks": ["The guest comes from its element at 0 K, and any atom that it replaces returns to its own, so no compound limits their chemical potentials. The Fermi level is in the middle of HSE06's gap, and each method has its own lowest charge there. The elements have r²SCAN's structures and magnetic orders in each method, but for weak moments and moves worth under 0.05 eV, and any change that r²SCAN found in a larger supercell is added in each. Unless it's noted otherwise, the r²SCAN and rev-vdW-DF2 values are VASP's, shifted by our DFT code's difference from it on single points in r²SCAN. The HSE06 value comes from the same code and supercells as its levels, with no dispersion forces. The rev-vdW-DF2 value comes from single points in VASP on r²SCAN's structures and spins, at each charge within 0.5 eV of the lowest in r²SCAN. HSE06's and rev-vdW-DF2's formation energies haven't been checked against measurements."], "members": [{"member": "Sc2O3 (Ia-3)", "note": "The charge in mid-gap is 0 in r²SCAN, 0 in HSE06, +1 in rev-vdW-DF2. HSE06's value rests on elemental Sc and V, and a hybrid is poorly suited to a metal with partly filled d bands.", "r²SCAN": 3.24, "HSE06": 2.56, "rev-vdW-DF2": 3.6}, {"member": "ScAl7N8 (Cm)", "note": "The charge in mid-gap is +1 in r²SCAN, 0 in HSE06, +1 in rev-vdW-DF2. HSE06's value rests on elemental Sc and V, and a hybrid is poorly suited to a metal with partly filled d bands.", "r²SCAN": 1.59, "HSE06": 1.18, "rev-vdW-DF2": 1.87}], "agreement": {"margin": 0.1, "all methods": {"on_each_member's_sign": {"agree": 2, "disagree": 0}, "on_each_pair's_order": {"agree": 1, "disagree": 0}}, "HSE06 against r²SCAN": {"on_each_member's_sign": {"agree": 2, "disagree": 0}, "on_each_pair's_order": {"agree": 1, "disagree": 0}, "mean_difference": -0.545, "mean_absolute_difference_as_percent_of_the_mean_size": 22.6, "mean_absolute_difference_in_changes_between_members_as_percent_of_their_mean_size": 16.4}, "rev-vdW-DF2 against r²SCAN": {"on_each_member's_sign": {"agree": 2, "disagree": 0}, "on_each_pair's_order": {"agree": 1, "disagree": 0}, "mean_difference": 0.32, "mean_absolute_difference_as_percent_of_the_mean_size": 13.3, "mean_absolute_difference_in_changes_between_members_as_percent_of_their_mean_size": 4.8}}}]}